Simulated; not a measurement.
{"material": "amorphous Hf₀.₈Zr₀.₂O₂ on 4H-SiC", "family": "amorphous insulators on GaN and silicon carbide", "design": {"channel": "4H-SiC", "host": "Hf", "guest": "Zr", "share": 0.2, "nitrogen": 0}, "what": "one cell of amorphous Hf₀.₈Zr₀.₂O₂", "formula": "Hf28Zr7O70", "method": "Quenched from the melt with the learned potential PET-MAD, which also gave the vibrations, and relaxed with its cell in r²SCAN (our DFT code). The gap with vibrations is from one snapshot, so its difference from the gap at rest is noisy. A gap is at Γ. It passes over one filled level for every 20 anions, and up to as many empty ones that are spread over fewer than ten atoms. The optical permittivity is from r²SCAN in VASP.", "check_against_measurements": {"summary": "Barriers for holes were compared with 18 photoemission values from three groups, mostly of simple oxides on GaN. A change of insulator within one group's values was 0.63 eV off, against 1.03 eV for predicting no change, but among the metal oxides alone it was hardly better than predicting no change. Barriers for electrons failed the same check (1.6 eV off, no better than no change), and oxynitrides, the interface's own dipole and the other properties are unchecked.", "properties": {"barrier for holes": {"bar": "missed, with an error in a change of 0.63 eV, where 0.5 was allowed and predicting no change gives 1.03", "least_change_taken_as_resolved": "0.65 eV"}}, "failed": {"barrier for electrons": "an error in a change of 1.63 eV, against a bar of 0.50 and 1.60 for predicting no change"}}, "known_limit": "Against 12 measured cases on GaN and SiC, ten of this method's conduction edges were within about 0.8 eV, as often high as low. MgO's was about 3 eV too low, and that of an oxide of Al and Ti 1.5 eV too high. So a change in the barrier for electrons between insulators was no better than predicting none.", "caveats": ["By our own rule, a cell is partly crystallised if its cations' strongest Bragg peak is over half a perfect crystal's. Glassy ones have 0.15 to 0.4 of it, and some lie between.", "The hybrid's gaps of these glasses can miss those of real films by about 2 eV either way. Silica's is 9.9 eV against a measured 8.9 (Afanas'ev and Stesmans, 2000), and MgO's barriers on GaN are 2.3 eV for holes and 0.1 for electrons, against a measured 1.2 and 2.8 (Supardan and colleagues, 2019)."], "quench_ps": 13.8, "partly_crystallised": false, "density_g_cm3": 8.31, "optical_permittivity_zz": 4.254, "gap_ev": {"r2scan": 4.56, "hse06": 5.679, "dielectric_dependent_pbe0": 6.301, "dielectric_dependent_pbe0_with_vibrations": 6.006}, "cations": {"Hf": {"anions_around": 6.571, "median_bond_angstrom": 2.112}, "Zr": {"anions_around": 6.429, "median_bond_angstrom": 2.116}}, "largest_force_left_ev_angstrom": 0.045, "structure_from_learned_potential": {"lattice_angstrom": [[11.091, 0.0, 0.0], [0.0, 11.091, 0.0], [0.0, 0.0, 11.091]], "sites_fractional": [["O", 0.6704, 0.9549, 0.8262], ["O", 0.2055, 0.5015, 0.7057], ["O", 0.9272, 0.584, 0.6105], ["O", 0.8441, 0.2555, 0.2284], ["O", 0.2722, 0.2926, 0.7306], ["O", 0.1241, 0.1762, 0.0121], ["Hf", 0.4798, 0.6799, 0.9335], ["Hf", 0.6183, 0.4942, 0.7548], ["Hf", 0.9526, 0.2095, 0.0816], ["Hf", 0.696, 0.1046, 0.7155], ["Hf", 0.7882, 0.495, 0.97], ["Hf", 0.4223, 0.1986, 0.7503], ["Hf", 0.9811, 0.2557, 0.354], ["O", 0.9184, 0.1331, 0.4744], ["O", 0.6778, 0.4184, 0.5953], ["O", 0.3688, 0.6314, 0.5415], ["Hf", 0.8609, 0.9546, 0.4472], ["O", 0.8493, 0.8264, 0.1005], ["O", 0.9424, 0.4007, 0.4558], ["Hf", 0.7037, 0.8589, 0.2135], ["O", 0.5381, 0.9215, 0.2919], ["O", 0.6375, 0.4446, 0.1005], ["Zr", 0.9745, 0.1221, 0.6618], ["Hf", 0.2325, 0.3013, 0.1193], ["O", 0.1998, 0.9121, 0.2027], ["O", 0.3183, 0.6828, 0.2851], ["O", 0.5646, 0.1525, 0.8622], ["O", 0.0675, 0.3623, 0.2046], ["O", 0.3147, 0.4453, 0.2206], ["O", 0.431, 0.73, 0.0994], ["Zr", 0.1945, 0.6558, 0.6074], ["Hf", 0.6893, 0.515, 0.2582], ["O", 0.7943, 0.5739, 0.4038], ["Hf", 0.8667, 0.4065, 0.6374], ["O", 0.4327, 0.5066, 0.0016], ["O", 0.5575, 0.2139, 0.6271], ["O", 0.1821, 0.4601, 0.0163], ["O", 0.5738, 0.1936, 0.107], ["Hf", 0.4637, 0.7428, 0.6553], ["O", 0.0961, 0.725, 0.7463], ["O", 0.1304, 0.6879, 0.0959], ["O", 0.5383, 0.5219, 0.3954], ["O", 0.6212, 0.6432, 0.6338], ["Hf", 0.0068, 0.8236, 0.2125], ["O", 0.4744, 0.3755, 0.8018], ["O", 0.0158, 0.6405, 0.2663], ["O", 0.0339, 0.9379, 0.359], ["Hf", 0.3074, 0.4594, 0.8577], ["O", 0.335, 0.9728, 0.3922], ["O", 0.6406, 0.9112, 0.0471], ["Hf", 0.2956, 0.5989, 0.1085], ["O", 0.8315, 0.0919, 0.0377], ["O", 0.8079, 0.4976, 0.7812], ["Zr", 0.3551, 0.5301, 0.3883], ["O", 0.152, 0.2194, 0.4374], ["O", 0.146, 0.0753, 0.6867], ["O", 0.03, 0.3103, 0.657], ["O", 0.8117, 0.235, 0.6677], ["O", 0.69, 0.0195, 0.5556], ["O", 0.7507, 0.0214, 0.2991], ["Hf", 0.2082, 0.0101, 0.0388], ["O", 0.4646, 0.835, 0.8295], ["O", 0.6776, 0.3673, 0.8906], ["O", 0.0369, 0.1276, 0.2316], ["O", 0.2709, 0.1433, 0.1982], ["O", 0.3884, 0.959, 0.0731], ["Hf", 0.5363, 0.3318, 0.9959], ["Hf", 0.6732, 0.6941, 0.4686], ["Hf", 0.3799, 0.8591, 0.2327], ["Zr", 0.0736, 0.7532, 0.9262], ["O", 0.9563, 0.6043, 0.9596], ["O", 0.3499, 0.2967, 0.9789], ["Hf", 0.0167, 0.5231, 0.1108], ["Zr", 0.5081, 0.0075, 0.4732], ["O", 0.4113, 0.0365, 0.6385], ["Hf", 0.1804, 0.0577, 0.3348], ["O", 0.4458, 0.5924, 0.7703], ["Hf", 0.516, 0.9865, 0.9355], ["O", 0.5473, 0.1653, 0.3872], ["O", 0.8365, 0.5387, 0.1528], ["O", 0.9211, 0.3723, 0.0075], ["Hf", 0.6762, 0.1815, 0.2493], ["O", 0.293, 0.8123, 0.6437], ["O", 0.6692, 0.3464, 0.3362], ["Hf", 0.9357, 0.7677, 0.6627], ["O", 0.9096, 0.8147, 0.8392], ["O", 0.1677, 0.5111, 0.4699], ["O", 0.538, 0.8237, 0.5101], ["O", 0.6389, 0.6973, 0.275], ["O", 0.7951, 0.7973, 0.5442], ["O", 0.0601, 0.7292, 0.5094], ["Zr", 0.5567, 0.3341, 0.482], ["O", 0.2813, 0.646, 0.9208], ["O", 0.6465, 0.6154, 0.9068], ["O", 0.3726, 0.3672, 0.4946], ["Hf", 0.979, 0.5798, 0.4315], ["Hf", 0.1921, 0.3512, 0.5807], ["Hf", 0.2655, 0.9622, 0.7389], ["O", 0.8691, 0.0631, 0.7969], ["O", 0.202, 0.8937, 0.8935], ["O", 0.3495, 0.0673, 0.8672], ["O", 0.9593, 0.9406, 0.6045], ["O", 0.8486, 0.816, 0.324], ["O", 0.0427, 0.9112, 0.0422], ["Zr", 0.8152, 0.9386, 0.9441]]}, "structure_after_r2scan": {"lattice_angstrom": [[11.149, 0.085, -0.114], [0.085, 10.963, -0.128], [-0.114, -0.128, 11.049]], "sites_fractional": [["O", 0.6721, 0.9691, 0.8445], ["O", 0.2151, 0.5096, 0.7004], ["O", 0.9421, 0.5849, 0.6117], ["O", 0.8407, 0.258, 0.2126], ["O", 0.2694, 0.2957, 0.7313], ["O", 0.1269, 0.1775, 0.0088], ["Hf", 0.5013, 0.7055, 0.9433], ["Hf", 0.6152, 0.5013, 0.7559], ["Hf", 0.9552, 0.2146, 0.0728], ["Hf", 0.702, 0.1072, 0.7211], ["Hf", 0.8081, 0.5164, 0.9513], ["Hf", 0.4207, 0.1995, 0.7423], ["Hf", 0.9675, 0.251, 0.3489], ["O", 0.9085, 0.1403, 0.4734], ["O", 0.6681, 0.4093, 0.6038], ["O", 0.376, 0.627, 0.5421], ["Hf", 0.8461, 0.9601, 0.4507], ["O", 0.8463, 0.8387, 0.1138], ["O", 0.9518, 0.4019, 0.4493], ["Hf", 0.6884, 0.8505, 0.2109], ["O", 0.5365, 0.9153, 0.2973], ["O", 0.6042, 0.3664, 0.159], ["Zr", 0.9785, 0.1249, 0.6621], ["Hf", 0.2349, 0.3027, 0.1168], ["O", 0.1944, 0.9093, 0.2062], ["O", 0.3234, 0.681, 0.289], ["O", 0.5701, 0.1716, 0.8534], ["O", 0.0665, 0.3597, 0.2013], ["O", 0.3143, 0.4432, 0.219], ["O", 0.4192, 0.7372, 0.1], ["Zr", 0.2014, 0.6624, 0.5995], ["Hf", 0.6905, 0.4956, 0.2665], ["O", 0.79, 0.5645, 0.4167], ["Hf", 0.8606, 0.4082, 0.6225], ["O", 0.444, 0.5187, 0.0004], ["O", 0.5519, 0.1949, 0.6129], ["O", 0.183, 0.4598, 0.0182], ["O", 0.575, 0.1451, 0.081], ["Hf", 0.4688, 0.7469, 0.656], ["O", 0.1134, 0.7417, 0.7408], ["O", 0.1345, 0.6858, 0.1082], ["O", 0.5335, 0.4963, 0.3847], ["O", 0.6206, 0.6421, 0.627], ["Hf", 0.0115, 0.8228, 0.2024], ["O", 0.4757, 0.3807, 0.7912], ["O", 0.9912, 0.642, 0.2601], ["O", 0.015, 0.9335, 0.3481], ["Hf", 0.3152, 0.4675, 0.8541], ["O", 0.3332, 0.9798, 0.3917], ["O", 0.6133, 0.8611, 0.0365], ["Hf", 0.3027, 0.5977, 0.1085], ["O", 0.8405, 0.0929, 0.0207], ["O", 0.8076, 0.5009, 0.7685], ["Zr", 0.3544, 0.5227, 0.3888], ["O", 0.1415, 0.2126, 0.4424], ["O", 0.1431, 0.0709, 0.7092], ["O", 0.0271, 0.3152, 0.6534], ["O", 0.8144, 0.2402, 0.6827], ["O", 0.6968, 0.0237, 0.5542], ["O", 0.7453, 0.0259, 0.2844], ["Hf", 0.2052, 0.0113, 0.049], ["O", 0.4639, 0.844, 0.8252], ["O", 0.6745, 0.3951, 0.9127], ["O", 0.034, 0.125, 0.2251], ["O", 0.2625, 0.1453, 0.205], ["O", 0.3839, 0.9681, 0.0824], ["Hf", 0.5398, 0.3199, 0.9945], ["Hf", 0.6799, 0.7075, 0.4651], ["Hf", 0.3763, 0.8598, 0.2386], ["Zr", 0.0969, 0.7476, 0.924], ["O", 0.9677, 0.6112, 0.9611], ["O", 0.3574, 0.3015, 0.9813], ["Hf", 0.0203, 0.519, 0.1112], ["Zr", 0.5033, 0.0189, 0.4784], ["O", 0.3955, 0.0417, 0.6324], ["Hf", 0.1723, 0.0577, 0.3376], ["O", 0.454, 0.6066, 0.7825], ["Hf", 0.5206, 0.0095, 0.9572], ["O", 0.5389, 0.167, 0.3699], ["O", 0.816, 0.5262, 0.1402], ["O", 0.9313, 0.3784, 0.9967], ["Hf", 0.6695, 0.1885, 0.2394], ["O", 0.2993, 0.8183, 0.632], ["O", 0.7014, 0.3305, 0.3695], ["Hf", 0.9464, 0.7746, 0.6596], ["O", 0.9198, 0.8081, 0.8377], ["O", 0.1672, 0.5132, 0.4643], ["O", 0.5403, 0.8358, 0.5169], ["O", 0.6332, 0.6784, 0.2692], ["O", 0.7935, 0.8011, 0.5686], ["O", 0.0622, 0.7338, 0.5019], ["Zr", 0.5563, 0.3272, 0.479], ["O", 0.2664, 0.6455, 0.9204], ["O", 0.6626, 0.6329, 0.9092], ["O", 0.3658, 0.3608, 0.4956], ["Hf", 0.9802, 0.5823, 0.4303], ["Hf", 0.1891, 0.3548, 0.5794], ["Hf", 0.2716, 0.9581, 0.7476], ["O", 0.8728, 0.0506, 0.787], ["O", 0.2166, 0.8951, 0.9051], ["O", 0.3651, 0.0726, 0.8654], ["O", 0.9674, 0.946, 0.5917], ["O", 0.7999, 0.8084, 0.3525], ["O", 0.0428, 0.9046, 0.0356], ["Zr", 0.8262, 0.9314, 0.9404]]}, "run_times": ["r²SCAN and HSE06 on the channel's crystal in our DFT code (8 atoms): 8 s on 16 vCPUs (Intel Xeon).", "melt, quench and vibrations of the glass with PET-MAD, 6 runs (105 atoms): 1,433 to 2,146 s each on 4 vCPUs (AMD EPYC).", "r²SCAN relaxation of the glass in our DFT code, 6 runs (105 atoms): 159 to 619 s each on 16 vCPUs (AMD EPYC, Intel Xeon).", "levels of the glass in our DFT code, once with HSE06 and twice with dielectric-dependent PBE0, 6 runs (105 atoms): 418 to 557 s each on 16 vCPUs (AMD EPYC).", "melt and quench of the insulator on the channel with PET-MAD, 10 runs (270 atoms): 1,040 to 2,399 s each on 16 vCPUs (AMD EPYC, Intel Xeon).", "r²SCAN relaxation of the stack in our DFT code, 10 runs (366 atoms): 287 to 881 s each on 16 vCPUs (AMD EPYC, Intel Xeon)."]}